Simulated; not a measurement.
{"formula": "Rb2PbO3", "space_group": "Pnma", "property": "point defect", "of": {"defect": "F on O's site", "site": ["O", "4c", 0.3376, 0.25, 0.3885]}, "method": {"name": "r²SCAN supercell at one k-point, searched from several starting structures in PBEsol, corrected for its size, and set against HSE06's band edges", "program": "VASP 6.6.1, with our DFT code for the band edges and the permittivity, and pydefect 0.10.1 for the correction"}, "notes": ["Charges from +1 to −1 were calculated, in a supercell of 48 atoms whose images lie 9.6 Å apart. There, at one mean-value k-point, away from Γ, VASP relaxed eleven defect structures with PBEsol, and then, with r²SCAN, the best at each charge that the defect held. A relaxation stops, often at its first step in the second functional, once it is predicted to gain under 4 meV more in the first or 8 meV in the second, and that gain is counted. One that runs out of steps may have up to 50 meV left. The size correction (after Kumagai and Oba) uses a static permittivity of 7.5 to 12.8 by axis. Of two sites it is on the one that is lowest at a charge of +1, by 0.31 eV in PBEsol. Its other charges were started only there, and on another site its levels may differ.", "Only the nearest neighbours are listed, so longer bonds may be left out. In such a compound of Pb, HSE06's gap may be too wide as well as too narrow, and the levels' depths err with it. The edges' error also passes into the formation energies of charged states, and of those with a shallow or localised carrier.", "The remaining notes are on the crystal's structure and ground state.", "The gap in r²SCAN is typically 20 to 30% too narrow, by our tests."], "caution": "Some of these results are doubtful; see the notes after them.", "values": {"host_band_gap_eV": 2.74, "stable_charges": [1, 0], "further_charges_may_be_stable": true, "transition_levels": [{"charges": "+1/0", "above_valence_band_eV": null, "below_conduction_band_eV": null}], "formation_energy_with_fermi_level_at_valence_band_top_eV": {"+1": -0.85, "0": null, "-1": 3.57}, "formation_energy_with_fermi_level_in_mid_gap_eV": 0.52, "growth_for_these_energies": {"favours_the_defect": "most", "chemical_potentials_from_elements_at_0_K_eV": {"F": -4.18, "O": -1.1}, "in_equilibrium_with": ["O₂ gas at 1000 K and 1 bar", "solid RbF from the Materials Project", "solid Rb₂Pb₂O₃ from the Materials Project"]}, "unpaired_electrons": {"+1": 0, "0": 1}}, "structure": {"cell": {"a": 6.061, "b": 10.911, "c": 7.392}, "sites": [["Rb", "8d", 0.2346, 0.087, 0.1076], ["Pb", "4c", 0.2657, 0.25, 0.6571], ["O", "4c", 0.3376, 0.25, 0.3885], ["O", "8d", 0.0068, 0.1201, 0.7289]], "relaxed_in": "r²SCAN", "starting_structure": "a measured one from the Crystallography Open Database"}, "ground_state": {"method": "r²SCAN", "program": "our DFT code", "energy_above_hull_meV_per_atom": 0, "magnetic_order": "none"}, "notes_on_the_results": {"notes": ["Aligned by the mean electrostatic potential, HSE06's valence-band top lies 0.64 eV below r²SCAN's, and its conduction-band bottom 0.24 eV above r²SCAN's, whose gap is 1.85 eV with the supercell's settings. These values leave out spin–orbit coupling, which hardly changes the ground state's gap. Unless it is said below, a deep level stays put while those edges move, so its depth changes by that edge's shift.", "It isn't known whether the defect can turn negative.", "At a charge of +1, it has 1 Pb at 2.18 Å and 4 Rb at 2.92 to 3.11 Å, where O had 1 Pb at 2.03 Å and 4 Rb at 2.80 to 2.99 Å. At a charge of 0 the defect has the localised electron. 26% of its orbital is on one Pb, with 53% in all on four O and 8% on one F nearby. The Pb's 4 bonds to O, of 2.12 Å, lengthen by 0.13 Å, and its bond to F, of 2.18 Å, lengthens by 0.17 Å. The Pb moves 0.21 Å relative to those neighbours.", "At a charge of −1 it or the atoms near it can rearrange, but the best such structure that was found misses being stable by 0.12 eV where it comes nearest: it has 1 Pb at 2.60 Å, 4 Rb at 2.65 to 2.79 Å and 1 O at 3.02 Å, where O had 1 Pb at 2.03 Å and 2 Rb at 2.80 Å, and lies 0.9 Å off the site.", "The following capture's numbers are only for information, and aren't settled, since the energy of one of its two charges isn't. At a charge of 0 the defect can capture a hole from the valence-band top, which frees 1.55 eV. The atoms then move, by 4.2 amu^½ Å in mass-weighted distance, and give 1.09 eV to phonons, so the emission peaks at 0.46 eV. Of that relaxation, 0.31 eV is the correction for the cell's size, mostly for the ions' polarisation beyond it. The motion and its forces are only those within the cell. By the forces that set off that motion, the phonons' mean energy is 44 meV, and so the Huang–Rhys factor is 25. That makes the band 0.51 eV wide at half its height in the cold, and 0.62 eV at 300 K. The two states' parabolas cross 0.05 eV up, which is the classical barrier to capture without light. Any error in HSE06's gap passes into these energies.", "At a charge of 0 the electron is loosely trapped. In our tests such ones came out up to 1.1 eV deeper than in HSE06, so that charge's energy and levels aren't settled.", "These numbers aren't settled, and are only for information. With the Fermi level at the valence-band top, the formation energy came out at 0.71 eV at a charge of 0. A localised carrier's energy is from an orbital of the distorted cell without it, and moves with its band edge from r²SCAN to HSE06. Counted from the valence-band top, the runs put the level (+1/0) at 1.55 eV.", "F₂ and O₂ are taken as no richer than at 1000 K and 1 bar, and all else is at 0 K. With the Fermi level less than 0.85 eV above the valence-band top its energy is below zero, so it would form until it had pushed the Fermi level back."], "on_the_method": {"known_error": "Twenty donors' levels were 0.15 eV from measured ones on average, but the seven deeper than 0.1 eV were 0.4 off and the worst 1.4; formation energies were 0.5 eV off for Schottky and Frenkel pairs, nearly all in halides, and a like calculation of neutral oxygen vacancies was 0.8 eV off."}}, "run_times": {"this_property": ["Our DFT code, r²SCAN single point (24 atoms, 24 k-points): 15 s on 4 vCPUs (Intel Xeon).", "Our DFT code, HSE06 single point with band energies (24 atoms, 24 k-points, bands at 1 k-point): 97 s on 16 vCPUs (AMD EPYC).", "Our DFT code, r²SCAN single point with band energies (24 atoms, 54 k-points, bands at 4 k-points): 31 s on 4 vCPUs (Intel Xeon).", "Our DFT code, r²SCAN DFPT Γ-point phonons, permittivity and Born charges with their ground state (24 atoms, 36 k-points, further k-points of its own for the field's response): 3.9 min on 16 vCPUs (Intel Xeon).", "pydefect, finite-size charge corrections, 13 runs: 2 to 4 s each on 4 vCPUs (Intel Xeon), summing to 44 s.", "Its runs, timed or not, include those on the perfect crystal, and any on an element, but not those behind its hull of competing phases."]}}